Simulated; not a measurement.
{"formula": "Pt3Zn", "space_group": "Pm-3m", "property": "electron–phonon coupling and superconductivity", "method": {"name": "Harmonic phonons and their coupling to the electrons by linear response in PBEsol, with spin–orbit coupling, and then the isotropic Eliashberg equations, with an assumed μ* of 0.13, the conventional value (arXiv:cond-mat/9604124), which we take at the phonons' root mean square energy", "program": "dft", "known_error": "In our tests on 11 heavy superconductors it gave 0.4 to 3.4 times the measured transition temperatures, and typically 0.8 times."}, "notes": ["The mesh of phonons stands for a supercell 12 Å wide. The electrons' smearing of 0.4 eV, with which the phonons were calculated, can hide a weak charge-density wave. For the sums over the Fermi surface, the phonons and their coupling were interpolated onto a much denser mesh.", "Our own script gets the gap at 0 K, which is Δ and not 2Δ, from the isotropic transition by Mitrović's fit, the coherence length from that gap, and the penetration depth from λ and the plasma energy, as means over directions for a crystal without defects.", "It's in PBEsol since the DFT code's linear response in r²SCAN doesn't take spin–orbit coupling."], "caution": "Some of these results are doubtful; see the notes after them.", "structure": {"cell": {"a": 3.895}, "sites": [["Pt", "3c", 0, 0.5, 0.5], ["Zn", "1a", 0, 0, 0]], "relaxed_in": "r²SCAN", "starting_structure": "a measured one from the Crystallography Open Database"}, "values": {"electron_phonon_coupling_lambda": 0.6, "lambda_by_the_element_that_moves": {"Pt": 0.51, "Zn": 0.09}, "three_lowest_branches_share_of_lambda_percent": 40, "most_strongly_coupled_share_of_the_zone_that_gives_half_of_lambda_percent": 45, "superconducting_temperature_K": 2.0, "superconducting_temperature_at_other_mu_star_K": {"0.10": 3.0, "0.16": 1.3}, "superconducting_temperature_anisotropic_K": 2.2, "superconducting_temperature_by_mcmillans_formula_K": 2.2, "superconducting_temperature_by_allen_and_dynes_formula_K": 2.3, "superconducting_gap_meV": 0.31, "gap_spread_percent": 47, "london_penetration_depth_nm": 48, "coherence_length_nm": 150, "sommerfeld_coefficient_with_phonon_enhancement_mJ_per_K2_per_mol_of_formula_units": 19, "states_of_both_spins_at_fermi_level_per_eV_per_atom": 1.23, "plasma_energy_eV": 5.2, "root_mean_square_fermi_speed_1e6_m_per_s": 0.35, "coupling_weighted_logarithmic_mean_phonon_energy_meV": 12, "coupling_weighted_root_mean_square_phonon_energy_meV": 14, "lambda_times_mean_square_phonon_energy_meV2": 110, "phonon_energy_below_which_half_of_lambda_lies_meV": 13, "highest_phonon_energy_meV": 27}, "ground_state": {"method": "r²SCAN", "program": "dft", "energy_above_hull_meV_per_atom": 0, "magnetic_order": "none"}, "notes_on_the_results": {"notes": ["The values aren't for the structure given, but for the one to which it relaxes again in PBEsol without spin–orbit coupling, where its volume is 1.6% smaller.", "The density of states is averaged over much less than 0.1 eV, and a mean over that range differs from it.", "The anisotropic transition temperature is from equations that let the gap vary over the Fermi surface, and follow the density of states away from the Fermi level. At a quarter of that temperature, the middle 90% of the states at the Fermi level have gaps of 0.26 to 0.41 meV, a spread of 47% of their mean.", "With an eighth of the points on the mesh for the Fermi surface, λ comes out 8% lower, and the transition 0.6 K lower. That is usually mostly the coarser mesh's own error, and no error bar. The full mesh's density of states is within 3% of the converged one. The phonons' own mesh wasn't refined. The phonons were calculated directly at none of the wavevectors that would double the primitive cell, so an instability there could be missed.", "The Fermi level lies on a narrow peak, where the density of states is 49% above its mean over about 0.2 eV either way. The smeared phonons don't feel that peak, and scattering would wash it out, so λ may be too high. Spin fluctuations are left out, and if they are strong here they would lower the transition, or remove it."]}, "run_times": {"this_property": ["PBEsol single point (4 atoms, 128 k-points): 5 s on 4 vCPUs (AMD EPYC).", "PBEsol relaxation, 2 runs (4 atoms): 8 s (686 k-points, 5 steps) and 12 s (3,456 k-points, 4 steps) on 4 vCPUs (AMD EPYC).", "PBEsol+SOC DFPT electron–phonon coupling with its ground state, Boltzmann resistivity and Eliashberg equations (4 atoms, 9×9×9 k-mesh, 3×3×3 q-mesh, 26×26×26 fine k- and q-mesh): 11 min on 60 vCPUs (AMD EPYC).", "Together these used 11 vCPU-hours."]}}